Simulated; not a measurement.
{"formula": "KAgAl2Cl8", "space_group": "R-3", "property": "Bader charges", "method": {"name": "r²SCAN+rVV10, with Bader's analysis of the density", "program": "our DFT code", "known_error": "In our tests on over 100 crystals, our DFT code's and VASP's mean charges of an element differed by 0.01 e in the median, and by about 0.3 e at most, in perchlorates, where our DFT code's match a calculation with all the electrons."}, "notes": ["A Bader charge is not an oxidation state: in a salt it's usually smaller, and in an alloy it also counts how the atoms share the space.", "Our own script averages the atoms' charges, and gives any maximum of the density on a bond between two like atoms of a non-metal or metalloid to those atoms.", "The remaining notes are on the crystal's structure and ground state.", "r²SCAN+rVV10 puts Cu's and Ag's filled d levels too high, so such a compound's gap is typically 1 to 2 eV too narrow, and can close."], "values": {"mean_charges_e": {"K": 0.9, "Ag": 0.66, "Al": 2.46, "Cl": -0.81}, "mean_basin_volumes_Å3": {"K": 23.3, "Ag": 19.5, "Al": 4.5, "Cl": 31.6}}, "structure": {"cell": {"a": 6.294, "c": 26.653}, "sites": [["K", "3a", 0, 0, 0], ["Ag", "3b", 0, 0, 0.5], ["Al", "6c", 0, 0, 0.2514], ["Cl", "6c", 0, 0, 0.3317], ["Cl", "18f", -0.0023, 0.3541, 0.44]], "relaxed_in": "r²SCAN+rVV10", "starting_structure": "a calculated one from the Alexandria database"}, "ground_state": {"method": "r²SCAN+rVV10", "program": "our DFT code", "energy_above_hull_meV_per_atom": 4, "magnetic_order": "none"}, "run_times": {"this_property": ["Our DFT code, r²SCAN+rVV10 single point with Bader charges (12 atoms, 196 k-points): 9 s on 16 vCPUs (AMD EPYC)."]}}